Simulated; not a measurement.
{"material": "amorphous SiO₂/largely crystalline HfO₂ with an oxide layer of 75% Tl and 25% Sc", "family": "dipole layers between amorphous silica and largely crystalline hafnia", "design": {"dopant": "Sc", "codopant": "Tl", "share": 75}, "added_cations_1e14_per_cm2": {"Sc": 1.81, "Tl": 5.44}, "method": "Learned potentials made this structure. NEP89 quenched the two films, and PET-MAD relaxed them, and then, with every mass set to 25 u, melted the middle of the stack at 5000 K, held it at 3200 K for 4.5 ps, cooled it to 1400 K in 9 ps and then to 100 K, and relaxed it. r²SCAN at 500 eV (PAW, Γ point, dipole correction) then relaxed it for up to 12 steps, towards 0.12 eV/Å. Atoms tagged 0 stayed where the potentials put them, and those tagged 2 moved as one body. The undoped stacks' and crystalline oxides' values were calculated beforehand in the DFT code, with the same PAW files. A threshold shift is the vacuum step of a blank, which is the same stack with a layer of HfO₂, less this stack's.", "check_against_measurements": "This method missed its check: for six elements, differences between mean shifts were 0.32 V off, where 0.25 was allowed and predicting no change gives 0.44. That supports a large change's direction, and not its size. The other quantities are unchecked. Measured with Sc alone, in other stacks: −0.05 V for a whole film of its oxide, with fixed charge taken out (Adachi et al., ECS Transactions 11(4), 157, 2007). No measured shift was compared for Tl.", "limits": "There is no silicon channel, gate metal or fixed charge, and the layer was put at the interface by hand. The potentials have no explicit long-range electrostatics. PET-MAD's energies favour large dipoles more than r²SCAN's do, so it probably exaggerates differences between layers. The slab's free faces can set its gap. The melt's height is fixed by an assumed volume for each oxide, which the added thickness mostly repeats.", "note": "This is one small glass. Its step scatters from glass to glass by 0.6 to 1.2 V, depending on the layer, so only the mean of many is a prediction. A state's shares are as the DFT code divides it among the atoms, and another division would give other shares.", "zero_of_the_shifts": "The blank only adds HfO₂ to HfO₂, which should shift nothing, yet its vacuum step lies 0.26 ± 0.05 V from that of the stack with no layer, for an unknown cause. So the zero of these shifts is unsure by about that much, and those from the blank were mostly more negative than the measured ones.", "threshold_shift_of_all_cells_V": {"mean": -1.043, "standard_error": 0.072, "cells": 125, "mean_from_the_stack_with_no_layer": -0.776}, "r2SCAN": {"vacuum_step_hafnia_less_silica_eV": 0.225, "slab_gap_eV": 2.755, "highest_filled_state_shares": {"Si": 0.0, "O": 0.58, "Hf": 0.04, "Tl": 0.37, "Sc": 0.01}, "lowest_empty_state_shares": {"Si": 0.01, "O": 0.34, "Hf": 0.07, "Tl": 0.53, "Sc": 0.05}, "threshold_shift_V": -2.307, "largest_force_left_eV_per_angstrom": 0.083, "dopants": {"Sc": {"effective_coordination_number": 4.53, "oxygen_bond_angstrom": 2.059, "share_of_its_oxygens_on_Si": 0.14, "share_of_its_oxygens_on_Hf": 0.71}, "Tl": {"effective_coordination_number": 3.39, "oxygen_bond_angstrom": 2.625, "share_of_its_oxygens_on_Si": 0.26, "share_of_its_oxygens_on_Hf": 0.74}}, "Si_O_Si_bridges": 46, "oxygens_on_one_Si": 4, "O_O_bonds": 0}, "structure_from_the_learned_potentials": {"cell_angstrom": [10.5, 10.5, 29.0], "elements": "Si Si Si O O Si O Si O O O O O Si O Si O Si O O O Si O O Si O O O O O Si Si Si O Si Si O Si O O O O Si O Si O O O O O Si Si O O O Si Si O O O Si O O Si O O O O O O O O Hf O O O Hf O O O O O O O O O O O Hf Hf O O O O Hf O Hf Hf Hf Hf Hf O O O O Hf O Hf O Hf Hf O O O O Hf O O Hf O Hf Hf Hf O O Hf Hf O Hf Hf O O O O Hf O O O O O O O O O O Tl Tl O Tl Tl O O O Tl Sc Tl Sc O", "tags": "10000010011110101010001000001111110011000001101000111111111011110110100012221221221222211111122111212121121212221121112221122111221221211122122111111111111111", "positions_angstrom": [[4.622, 4.827, 11.318], [4.351, 6.326, 8.841], [2.448, 8.462, 7.992], [2.838, 4.144, 6.152], [7.627, 9.33, 5.294], [5.653, 1.527, 7.741], [5.253, 0.653, 9.011], [7.677, 0.293, 5.988], [6.146, 0.677, 6.422], [0.778, 4.729, 12.694], [6.629, 7.484, 11.932], [4.145, 6.09, 10.416], [5.658, 9.686, 12.763], [7.079, 5.138, 6.094], [7.563, 0.975, 13.341], [1.261, 4.443, 6.402], [1.986, 4.249, 10.417], [0.442, 7.311, 6.342], [4.695, 8.96, 10.498], [1.574, 8.473, 6.608], [0.241, 3.421, 5.6], [9.214, 2.897, 5.917], [8.698, 5.63, 12.277], [8.537, 1.519, 5.258], [8.112, 7.9, 5.924], [5.745, 7.101, 8.682], [7.882, 7.853, 7.545], [10.353, 6.924, 7.793], [9.939, 3.961, 10.512], [3.393, 0.735, 10.733], [0.073, 7.601, 9.267], [8.757, 9.959, 10.518], [7.379, 6.117, 11.479], [0.366, 6.246, 10.09], [7.291, 6.694, 8.534], [4.309, 4.074, 6.83], [7.166, 9.638, 10.505], [5.946, 0.619, 13.469], [3.362, 9.729, 8.34], [4.557, 2.524, 7.143], [8.149, 4.062, 5.533], [8.451, 0.153, 7.406], [8.473, 1.536, 8.275], [9.509, 8.667, 9.846], [4.132, 10.242, 9.665], [7.405, 5.312, 7.686], [1.451, 8.448, 9.264], [3.285, 7.091, 7.906], [7.002, 2.208, 8.344], [9.685, 7.836, 5.49], [6.052, 8.911, 11.414], [9.728, 4.311, 12.142], [7.919, 6.386, 9.97], [3.496, 4.934, 12.523], [9.247, 3.183, 13.124], [8.746, 10.308, 13.655], [3.859, 2.027, 11.61], [8.984, 0.883, 9.732], [5.151, 1.126, 20.074], [4.376, 4.826, 8.265], [2.131, 4.135, 12.039], [6.202, 4.999, 11.668], [9.188, 9.901, 12.101], [0.638, 4.69, 9.621], [0.984, 4.418, 8.021], [5.035, 1.691, 12.661], [2.5, 2.569, 12.362], [9.368, 2.627, 7.515], [5.174, 2.945, 18.128], [7.318, 6.586, 5.36], [1.026, 5.926, 5.764], [5.529, 4.662, 5.905], [1.333, 9.982, 19.544], [3.815, 6.432, 21.92], [6.303, 1.185, 23.679], [3.816, 9.931, 21.922], [9.175, 1.383, 18.338], [6.345, 6.432, 21.722], [1.098, 6.428, 21.743], [5.17, 4.671, 20.102], [6.302, 4.683, 23.676], [3.503, 1.178, 23.74], [7.732, 8.141, 19.985], [8.742, 8.18, 23.742], [1.057, 4.678, 23.699], [6.302, 8.188, 23.672], [9.072, 2.925, 21.928], [10.494, 2.921, 18.08], [6.421, 9.795, 19.574], [3.865, 1.268, 18.432], [5.214, 8.19, 19.991], [10.44, 4.591, 20.066], [5.287, 6.006, 17.916], [6.344, 9.939, 21.718], [2.354, 6.429, 23.323], [10.186, 10.456, 14.396], [1.506, 6.5, 19.69], [9.204, 4.704, 18.398], [10.19, 1.176, 22.222], [6.952, 10.337, 16.261], [7.595, 9.93, 23.307], [2.392, 10.424, 17.707], [1.099, 9.93, 21.742], [5.545, 0.626, 15.01], [2.512, 4.725, 19.938], [2.354, 2.927, 23.322], [0.035, 6.486, 18.356], [10.187, 4.676, 22.225], [10.495, 8.274, 20.12], [7.595, 6.429, 23.309], [2.354, 9.929, 23.323], [9.072, 9.928, 21.926], [2.419, 8.227, 19.366], [5.412, 10.498, 17.773], [6.347, 2.928, 21.72], [1.329, 2.935, 19.638], [8.017, 6.422, 18.051], [8.432, 1.052, 16.442], [7.595, 2.926, 23.308], [3.502, 8.179, 23.739], [4.934, 4.681, 22.203], [3.904, 4.607, 18.456], [6.502, 6.428, 19.55], [1.099, 2.923, 21.74], [3.818, 2.93, 21.924], [9.152, 8.116, 18.54], [6.586, 2.956, 19.585], [10.269, 10.004, 18.091], [4.932, 8.183, 22.201], [4.935, 1.181, 22.202], [7.987, 3.086, 18.062], [1.058, 8.18, 23.7], [8.741, 4.676, 23.74], [9.897, 5.019, 16.281], [10.188, 8.179, 22.225], [7.679, 4.725, 19.868], [1.594, 8.121, 15.376], [7.569, 9.262, 17.819], [1.059, 1.181, 23.7], [8.745, 1.176, 23.741], [10.453, 1.219, 20.048], [9.072, 6.428, 21.93], [3.501, 4.68, 23.738], [7.661, 1.07, 19.6], [7.837, 9.356, 14.65], [1.53, 8.678, 12.967], [4.673, 6.127, 15.495], [9.77, 8.003, 16.471], [0.517, 2.944, 15.322], [7.515, 3.34, 14.736], [2.695, 2.928, 18.051], [2.492, 1.169, 19.945], [4.471, 3.295, 10.768], [3.764, 8.44, 17.286], [0.425, 9.555, 16.086], [7.984, 6.68, 15.485], [0.77, 6.477, 16.461], [2.449, 5.876, 17.554]]}, "structure_after_r2SCAN": {"cell_angstrom": [10.5, 10.5, 29.0], "elements": "Si Si Si O O Si O Si O O O O O Si O Si O Si O O O Si O O Si O O O O O Si Si Si O Si Si O Si O O O O Si O Si O O O O O Si Si O O O Si Si O O O Si O O Si O O O O O O O O Hf O O O Hf O O O O O O O O O O O Hf Hf O O O O Hf O Hf Hf Hf Hf Hf O O O O Hf O Hf O Hf Hf O O O O Hf O O Hf O Hf Hf Hf O O Hf Hf O Hf Hf O O O O Hf O O O O O O O O O O Tl Tl O Tl Tl O O O Tl Sc Tl Sc O", "tags": "10000010011110101010001000001111110011000001101000111111111011110110100012221221221222211111122111212121121212221121112221122111221221211122122111111111111111", "positions_angstrom": [[4.615, 4.833, 11.292], [4.351, 6.326, 8.841], [2.448, 8.462, 7.992], [2.838, 4.144, 6.152], [7.627, 9.33, 5.294], [5.653, 1.527, 7.741], [5.269, 0.639, 8.997], [7.677, 0.293, 5.988], [6.146, 0.677, 6.422], [0.779, 4.749, 12.654], [6.639, 7.492, 11.909], [4.129, 6.11, 10.41], [5.693, 9.732, 12.706], [7.079, 5.138, 6.094], [7.585, 1.069, 13.171], [1.261, 4.443, 6.402], [1.986, 4.276, 10.393], [0.442, 7.311, 6.342], [4.709, 8.966, 10.48], [1.574, 8.473, 6.608], [0.241, 3.421, 5.6], [9.214, 2.897, 5.917], [8.701, 5.621, 12.252], [8.537, 1.519, 5.258], [8.112, 7.9, 5.924], [5.745, 7.101, 8.682], [7.882, 7.853, 7.545], [10.353, 6.924, 7.793], [9.936, 3.946, 10.498], [3.356, 0.758, 10.652], [0.077, 7.598, 9.269], [8.773, 9.967, 10.486], [7.382, 6.116, 11.468], [0.343, 6.243, 10.087], [7.291, 6.694, 8.534], [4.309, 4.074, 6.83], [7.188, 9.621, 10.447], [5.984, 0.705, 13.33], [3.362, 9.729, 8.34], [4.557, 2.524, 7.143], [8.149, 4.062, 5.533], [8.451, 0.153, 7.406], [8.473, 1.536, 8.275], [9.521, 8.683, 9.805], [4.137, 10.24, 9.654], [7.405, 5.312, 7.686], [1.463, 8.426, 9.263], [3.285, 7.091, 7.906], [7.002, 2.208, 8.344], [9.685, 7.836, 5.49], [6.077, 8.921, 11.384], [9.728, 4.297, 12.136], [7.928, 6.39, 9.958], [3.502, 4.916, 12.504], [9.276, 3.184, 13.134], [8.786, 10.452, 13.565], [3.839, 2.057, 11.51], [8.997, 0.899, 9.712], [5.147, 1.34, 19.841], [4.376, 4.826, 8.265], [2.128, 4.144, 12.013], [6.194, 5.005, 11.625], [9.226, 9.932, 12.046], [0.625, 4.69, 9.622], [0.984, 4.418, 8.021], [5.057, 1.726, 12.49], [2.489, 2.57, 12.291], [9.368, 2.627, 7.515], [5.176, 3.133, 17.887], [7.318, 6.586, 5.36], [1.026, 5.926, 5.764], [5.529, 4.662, 5.905], [1.339, 10.173, 19.332], [3.823, 6.633, 21.695], [6.31, 1.387, 23.454], [3.823, 10.133, 21.696], [9.169, 1.576, 18.151], [6.353, 6.634, 21.497], [1.106, 6.629, 21.518], [5.177, 4.865, 19.867], [6.309, 4.885, 23.451], [3.511, 1.379, 23.515], [7.753, 8.333, 19.783], [8.75, 8.381, 23.517], [1.065, 4.88, 23.474], [6.31, 8.39, 23.447], [9.08, 3.126, 21.703], [10.492, 3.112, 17.866], [6.427, 9.987, 19.376], [3.861, 1.461, 18.198], [5.222, 8.385, 19.747], [10.456, 4.789, 19.843], [5.314, 6.184, 17.687], [6.352, 10.14, 21.493], [2.362, 6.63, 23.098], [10.232, 10.637, 14.284], [1.521, 6.699, 19.477], [9.21, 4.906, 18.198], [10.197, 1.378, 21.997], [6.955, 10.515, 16.105], [7.603, 10.131, 23.082], [2.366, 10.605, 17.436], [1.107, 10.131, 21.517], [5.536, 0.771, 14.855], [2.527, 4.923, 19.716], [2.362, 3.129, 23.097], [0.051, 6.667, 18.148], [10.194, 4.878, 22.0], [10.521, 8.47, 19.895], [7.603, 6.631, 23.084], [2.362, 10.13, 23.098], [9.079, 10.129, 21.701], [2.427, 8.428, 19.116], [5.41, 10.681, 17.572], [6.354, 3.129, 21.495], [1.336, 3.137, 19.422], [8.028, 6.629, 17.828], [8.405, 1.27, 16.237], [7.602, 3.128, 23.084], [3.51, 8.38, 23.514], [4.941, 4.883, 21.978], [3.907, 4.799, 18.228], [6.512, 6.629, 19.33], [1.107, 3.125, 21.515], [3.825, 3.132, 21.699], [9.173, 8.308, 18.333], [6.577, 3.158, 19.364], [10.264, 10.211, 17.899], [4.94, 8.384, 21.976], [4.942, 1.383, 21.977], [7.989, 3.286, 17.855], [1.066, 8.382, 23.475], [8.749, 4.878, 23.515], [9.913, 5.207, 16.069], [10.196, 8.381, 22.0], [7.692, 4.929, 19.646], [1.678, 8.318, 15.225], [7.595, 9.466, 17.642], [1.066, 1.382, 23.474], [8.752, 1.377, 23.516], [10.458, 1.426, 19.828], [9.08, 6.63, 21.705], [3.509, 4.882, 23.512], [7.656, 1.274, 19.394], [7.869, 9.505, 14.543], [1.58, 8.929, 12.891], [4.739, 6.314, 15.288], [9.837, 8.212, 16.279], [0.638, 3.118, 15.29], [7.549, 3.445, 14.825], [2.688, 3.126, 17.82], [2.496, 1.355, 19.703], [4.436, 3.332, 10.67], [3.808, 8.618, 17.043], [0.539, 9.774, 15.962], [8.03, 6.85, 15.301], [0.793, 6.672, 16.252], [2.473, 6.076, 17.327]]}, "run_times": ["melt and quench of 2 cells with the learned potential PET-MAD, 64 runs (158 atoms): 2,250 to 5,019 s each on 4 vCPUs (AMD EPYC, Intel Xeon).", "r²SCAN relaxation, 125 runs (158 atoms): 89 to 966 s each on 16 vCPUs (AMD EPYC, Intel Xeon).", "HSE06 single point, 4 runs (158 atoms): 521 to 695 s each on 16 vCPUs (AMD EPYC, Intel Xeon)."]}